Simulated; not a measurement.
{"formula": "C10H12CdN10O12", "space_group": "P-1", "property": "spin–orbit splittings at the band edges", "method": {"name": "r²SCAN with spin–orbit coupling", "program": "dft", "known_error": "In our tests on 11 semiconductors with no atom heavier than tellurium, r²SCAN's split-off energies were typically 5% under the measured ones (in Carrier and Wei, arXiv:cond-mat/0403409), while its gaps are usually too narrow, and its spin splittings have had only one test against measurement (Sakano et al., arXiv:1205.3005)."}, "notes": ["The bands, and so the gap, were made self-consistent with spin–orbit coupling, with no atom moved.", "The crystal has an inversion, which with time reversal keeps every level twofold, so no band's spins are split.", "Coordinates of k are in the reciprocal axes of the conventional cell.", "The remaining notes are on the crystal's structure and ground state.", "In a crystal of molecules, the gap in r²SCAN+rVV10 was typically 35 to 45% narrower than by G₀W₀ in our tests."], "structure": {"cell": {"a": 6.857, "b": 8.019, "c": 8.865, "alpha": 110.33, "beta": 100.64, "gamma": 104.48}, "sites": [["Cd", "1a", 0, 0, 0], ["C", "2i", 0.2271, 0.9386, 0.5467], ["C", "2i", 0.2312, 0.1869, 0.7624], ["C", "2i", 0.2838, 0.1345, 0.6105], ["C", "2i", 0.3407, 0.5113, 0.8114], ["C", "2i", 0.3719, 0.2764, 0.5558], ["O", "2i", 0.0648, 0.4746, 0.3564], ["O", "2i", 0.1616, 0.3202, 0.1439], ["O", "2i", 0.1939, 0.612, 0.2069], ["O", "2i", 0.2681, 0.9376, 0.1303], ["O", "2i", 0.3715, 0.6787, 0.8944], ["O", "2i", 0.4324, 0.2515, 0.4287], ["N", "2i", 0.1378, 0.4706, 0.2369], ["N", "2i", 0.1501, 0.037, 0.7923], ["N", "2i", 0.1503, 0.8876, 0.6575], ["N", "2i", 0.2622, 0.3708, 0.8604], ["N", "2i", 0.3873, 0.4552, 0.6602], ["H", "2i", 0.0849, 0.753, 0.6487], ["H", "2i", 0.2318, 0.8358, 0.431], ["H", "2i", 0.2266, 0.4057, 0.9718], ["H", "2i", 0.3344, 0.8542, 0.0678], ["H", "2i", 0.368, 0.0404, 0.2331], ["H", "2i", 0.45, 0.5642, 0.6277]], "relaxed_in": "r²SCAN+rVV10", "starting_structure": "a measured one from the Crystallography Open Database"}, "values": {"r²SCAN_gap_without_the_coupling_eV": 3.69, "r²SCAN_gap_with_the_coupling_eV": 3.69, "valence_top_at": "zone-boundary point k = (0.5, −0.5, 0.5)", "conduction_bottom_at": "zone-boundary point k = (0.5, −0.5, 0.5)", "valence_spin_splitting_meV": 0, "valence_spin_splitting_coefficient_α_eV_Å": 0, "conduction_spin_splitting_meV": 0, "conduction_spin_splitting_coefficient_α_eV_Å": 0}, "ground_state": {"method": "r²SCAN+rVV10", "program": "dft", "energy_above_hull_meV_per_atom": 288, "magnetic_order": "none"}, "notes_on_the_results": {"notes": ["Without the coupling, the conduction edge at the zone-boundary point k = (0, 0.5, 0) has three levels within 201 meV. With it, the second pair of levels there lies 149 meV higher than the first, and the third 201 meV higher. The closest fit to one threefold level has a split-off energy of 8.1 meV. That doesn't count as a value, since unrelated levels can fit so small an energy by chance.", "Without the coupling, the valence edge isn't a threefold level that lies clear of the other bands, so it gets no split-off energy.", "The remaining notes are on the crystal's structure and ground state.", "Its volume ends 6% smaller than in the measured structure from which it began. The calculation leaves out thermal and zero-point expansion."]}, "run_times": {"this_property": ["r²SCAN single point, 2 runs (45 atoms): 11 s (36 k-points) and 24 s (96 k-points) on 16 vCPUs (Intel Xeon).", "r²SCAN single point with band energies, 3 runs (45 atoms, 36 k-points): from 11 s (bands at 61 k-points) to 37 s (bands at 45 k-points) on 16 vCPUs, summing to 69 s.", "r²SCAN+SOC single point with band energies (45 atoms, 36 k-points, with a search for the band edges over many further k-points): 42 s on 16 vCPUs (Intel Xeon).", "Together these used 39 vCPU-minutes."]}}